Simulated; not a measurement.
{"formula": "CaLaFeO4", "space_group": "C222_1", "property": "relaxed structure and formation energy", "method": {"name": "r²SCAN+U (U = 2.5 eV on Fe)", "program": "dft", "known_error": "On oxides and halides with a U in our tests, it missed measured formation enthalpies by 0.03 eV per atom and volumes by 1% on average. Its competing phases and elements may have used any of our builds. Put on one zero, their energies agreed within 0.13 meV per atom in nine of ten, but about one magnetic run in fifty ended in another state."}, "notes": ["A learned potential took the relaxation's first steps, and DFT finished it. No distortion of lower symmetry was looked for, except any that an order of spins or orbitals brings, so the crystal may be unstable against one.", "The hull is built from a list of measured and predicted phases of these elements, in the same method. Most of those were relaxed by a learned potential and then loosely by DFT, which in a few left the potential's cell as it was.", "The energies of the metals with a U, and of O₂, F₂ and Cl₂, each have a shift that is fitted to measured formation enthalpies.", "A label such as O1 counts that element's sites, in the structure's order.", "The formation energy is relative to fcc Ca, double hcp La, Fe's fitted energy and O₂'s fitted energy.", "In our tests on oxides, the gap in r²SCAN with a U missed measured ones by 0.5 eV on average, and was about as often too wide as too narrow.", "r²SCAN+U can choose the wrong magnetic order, or give one to a crystal that really has none."], "structure": {"cell": {"a": 5.417, "b": 12.479, "c": 5.417}, "sites": [["Ca", "4b", 0, 0.1033, 0.25], ["La", "4b", 0, 0.3913, 0.25], ["Fe", "4b", 0, 0.7544, 0.25], ["O", "4b", 0, 0.5784, 0.25], ["O", "4b", 0, 0.9196, 0.25], ["O", "8c", 0.2149, 0.2438, 0.4641]], "relaxed_in": "r²SCAN+U (U = 2.5 eV on Fe)", "before_relaxation": {"source": "a calculated one from the Materials Project", "space_group": "C222_1", "cell": {"a": 5.513, "b": 12.403, "c": 5.507}, "sites": [["Ca", "4b", 0, 0.1046, 0.25], ["La", "4b", 0, 0.3918, 0.25], ["Fe", "4b", 0, 0.7542, 0.25], ["O", "4b", 0, 0.5777, 0.25], ["O", "4b", 0, 0.9204, 0.25], ["O", "8c", 0.2175, 0.2467, 0.4674]]}}, "values": {"formation_energy_eV_per_atom": -2.909, "energy_above_hull_meV_per_atom": 66, "band_gap_eV": 2.55, "gap_is_direct": true, "least_direct_gap_eV": 2.55, "density_g_per_cm3": 5.42, "volume_Å3_per_atom": 13.08, "magnetic_order": "antiferromagnetic", "kind_of_order_is_decided_in_this_method": true, "net_moment_μB_per_formula_unit": 0.0, "dimensions_of_bonding": 3, "is_polar": false, "nearest_neighbours_Å": {"Fe–O": 1.94, "Ca–O": 2.29, "La–O": 2.33}, "neighbours": {"Ca": "9 O (3 at 2.29 to 2.40 and 6 at 2.72 to 2.90 Å)", "La": "9 O at 2.33 to 2.76 Å", "Fe": "6 O (4 at 1.94, 1 at 2.06 and 1 at 2.20 Å) [FeO₆ octahedron, uneven bonds, angles 86 to 94°]", "O1": "1 Fe at 2.20 Å, 3 La (1 at 2.33 and 2 at 2.73 Å) and 2 Ca at 2.73 Å", "O2": "1 Fe at 2.06 Å, 3 Ca (1 at 2.29 and 2 at 2.72 Å) and 2 La at 2.73 Å", "O3": "2 Fe at 1.94 Å (163° apart), 2 Ca at 2.40 and 2.90 Å and 2 La at 2.47 and 2.76 Å"}, "shortest_distances_of_other_pairs_Å": {"La–Fe": 3.2, "Ca–Fe": 3.24, "Ca–La": 3.59, "Ca–Ca": 3.74, "Fe–Fe": 3.83, "La–La": 3.83}, "lowest_mixture_of_other_formulas": [{"formula": "LaFeO3", "space_group": "Pnma", "share_of_atoms": 0.714, "formation_energy_eV_per_atom": -2.848, "structure_is_from": "the Materials Project"}, {"formula": "CaO", "space_group": "Fm-3m", "share_of_atoms": 0.286, "formation_energy_eV_per_atom": -3.293, "structure_is_from": "the Materials Project"}], "energy_above_that_mixture_meV_per_atom": 66}, "notes_on_the_results": {"notes": ["Through its 9 O, Ca shares faces with 5 La and 4 Fe, edges with 2 Ca and 2 La, and corners with 8 Ca and 1 Fe. Through its 9 O, La shares faces with 5 Ca and 4 Fe, edges with 2 Ca and 2 La, and corners with 8 La and 1 Fe. Through its 6 O, Fe shares faces with 4 Ca and 4 La, and corners with 1 Ca, 1 La and 4 Fe (Fe–O–Fe 163°).", "Another structure of this formula, one from the Materials Project in space group I4mm, lies 5 meV per atom below the crystal, which counts as a tie, and has nearly the same volume.", "Occupations of the d shells' natural orbitals, out of 1 for each spin, with U = 2.5 eV on Fe: Fe, majority 1.00 × 3, 0.99, 0.98 and minority 0.30, 0.26, 0.11, 0.10, 0.09.", "The band gap is direct, at the zone-boundary point k = (0, 0, 0.5). Here k is in the reciprocal axes of the conventional cell."]}, "run_times": {"relaxation_and_ground_state": ["The learned potential PET-OMat, first guess at the structure, which DFT may not use (14 atoms): 9 s on 4 vCPUs (Intel Xeon).", "r²SCAN+U single point, 7 runs (14 atoms, spin-polarised): from 21 s (120 k-points, light settings) to 31 s (75 k-points) on 4 vCPUs (AMD EPYC), summing to 2.8 min.", "r²SCAN+U single point, 11 runs (spin-polarised): from 12 s (14 atoms, 120 k-points, light settings) to 25 s (28 atoms, 64 k-points, light settings) on 16 vCPUs (AMD EPYC), summing to 3.3 min.", "r²SCAN+U search for the lowest filling of the orbitals (14 atoms, 3×3×3 k-mesh, spin-polarised, light settings): 36 s on 4 vCPUs (AMD EPYC).", "r²SCAN+U relaxation, 2 runs (14 atoms, spin-polarised): 23 s (120 k-points, 6 steps) and 23 s (75 k-points, 7 steps) on 16 vCPUs (AMD EPYC).", "r²SCAN+U single point (14 atoms, 120 k-points, light settings): 72 s on 4 vCPUs (AMD EPYC).", "r²SCAN+U single point with band energies, 2 runs (14 atoms, 200 k-points, spin-polarised): 18 s (bands at 5 k-points) and 31 s (bands at 95 k-points) on 16 vCPUs (AMD EPYC).", "Together these used 97 vCPU-minutes."]}}